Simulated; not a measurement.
{"formula": "C4H5O3F3", "space_group": "P-1", "property": "effective masses", "method": {"name": "r²SCAN+rVV10 without spin–orbit coupling or phonons, as the bare bands' conductivity masses, averaged over each edge's carriers at 300 K", "program": "The DFT code and BoltzTraP2 26.3.1"}, "notes": ["A carrier's mass is the harmonic mean over directions.", "The distance to the next band is the least at one k-point, among the states within 0.1 eV of the edge.", "Values are capped at 50 mₑ. A heavier mass is only rough, and the interpolation's noise can make it far too light.", "Coordinates of k are in the reciprocal axes of the conventional cell.", "The remaining notes are on the crystal's structure and ground state.", "In a crystal of molecules, the gap in r²SCAN+rVV10 was typically 35 to 45% narrower than by G₀W₀ in our tests."], "values": {"electron_mass_mₑ": 13, "electron_masses_by_direction_mₑ": {"at 9° from [101]": 5.9, "at 17° from [10−1]": 20, "at 2° from the normal to the ac plane": "over 50"}, "electron_density_of_states_mass_mₑ": 13, "effective_density_of_conduction_states_at_300_K_per_cm3": 1.1e+21, "conduction_bottom_at": "near k = (0.05, −0.26, 0.4)", "distance_to_the_next_conduction_band_eV": 0.15, "hole_mass_mₑ": 4.8, "hole_masses_by_direction_mₑ": {"at 11° from a": 2.1, "at 10° from the normal to the ac plane": 9.2, "at 3° from c": 21}, "hole_density_of_states_mass_mₑ": 5.3, "effective_density_of_valence_states_at_300_K_per_cm3": 3.1e+20, "valence_top_at": "zone-boundary point k = (0.5, −0.5, 0.5)", "distance_to_the_next_valence_band_eV": 0.16}, "structure": {"cell": {"a": 5.794, "b": 5.874, "c": 9.326, "alpha": 95.69, "beta": 92.08, "gamma": 116.98}, "sites": [["C", "2i", 0.0562, 0.1794, 0.3593], ["C", "2i", 0.165, 0.7206, 0.8405], ["C", "2i", 0.2112, 0.8824, 0.714], ["C", "2i", 0.374, 0.1666, 0.7684], ["H", "2i", 0.2371, 0.6325, 0.5635], ["H", "2i", 0.278, 0.2291, 0.8497], ["H", "2i", 0.3544, 0.1265, 0.3317], ["H", "2i", 0.4004, 0.2769, 0.6777], ["H", "2i", 0.4375, 0.8014, 0.1845], ["O", "2i", 0.1428, 0.3172, 0.4747], ["O", "2i", 0.1755, 0.0727, 0.2844], ["O", "2i", 0.3482, 0.805, 0.6151], ["F", "2i", 0.0159, 0.4692, 0.7919], ["F", "2i", 0.0476, 0.7865, 0.9456], ["F", "2i", 0.3911, 0.745, 0.8997]], "relaxed_in": "r²SCAN+rVV10", "starting_structure": "a measured one from the Crystallography Open Database"}, "ground_state": {"method": "r²SCAN+rVV10", "program": "dft", "energy_above_hull_meV_per_atom": 188, "magnetic_order": "none"}, "notes_on_the_results": {"notes": ["Electrons, whose edge lies at a point near k = (0.05, −0.26, 0.4): 5.92 mₑ at 9° from [101], 19.6 at 17° from [10−1] and 99 at 2° from the normal to the ac plane, with a harmonic mean of 13.0. Their density-of-states mass, with all bands and valleys, is 12.6 mₑ. At the edge's own wavevector, the next band lies 0.35 eV higher. Among the states within 0.1 eV of the edge, that vertical distance falls to about 0.15 eV.", "The remaining notes are on the crystal's structure and ground state.", "Its volume ends 6% smaller than in the measured structure from which it began. The calculation leaves out thermal and zero-point expansion."], "on_the_method": {"known_error": "We have no test on crystals of molecules or on bands as narrow as its electrons' and holes', whose masses depend strongly on the functional, and whose real carriers often hop as small polarons."}}, "run_times": {"this_property": ["r²SCAN+rVV10 single point with band energies, 6 runs (30 atoms, 40 k-points): from 6 s (bands at 1 k-point) to 24 s (bands at 320 k-points) on 16 vCPUs (Intel Xeon), summing to 83 s.", "BoltzTraP2, band interpolation and Boltzmann transport (30 atoms, 4 bands, 378 irreducible k-points): 7 s on 4 vCPUs (AMD EPYC).", "Together these used 23 vCPU-minutes."]}}